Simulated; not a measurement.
{"material": "amorphous Si₃₁Ge₇Te₆₂", "family": "selector and phase-change alloys", "design": {"base": "Te", "second": "Si", "second_percent": 31, "third": "Ge", "third_percent": 7, "fourth": null, "fourth_percent": 0}, "nominal_atomic_percent": {"Ge": 7.0, "Si": 31.0, "Te": 62.0}, "method": "A learned potential (a NEP) cooled 6 melts of about 100 atoms (starting temperature 1200 K) at 0.7 K/ps, under 0.3 GPa, and another, PET-MAD, annealed them. r²SCAN+rVV10 then relaxed each glass's atoms and volume at 0 K. The melts were cooled under a load, which was chosen to bring six trial glasses near their measured densities. So fast a quench leaves more disorder than a real glass has, and the composition may really crystallise or unmix. VASP then calculated the cells in r²SCAN+rVV10 at one k-point, without spin. A cell counts as relaxed if no force is over 0.15 eV/Å. A learned potential proposes how the ions follow a strain or a field, and directions in which it slides are pinned. That can leave one cell's modulus a fifth too high. The moduli are Voigt's averages, an upper bound. Neighbours are counted within 0.4 Å of the sum of their covalent radii but not across four-membered rings, and their means are over the atoms. The mean bond length averages each kind of bond's median. The formation energy is from the elements' crystals and molecules, whose runs had their own cutoff and k-meshes, with no correction. The electrons' responses are plain r²SCAN's. The spectrum is of independent electrons on a finer mesh, with the empty bands raised by HSE06's shift. Tauc's line is fitted where α is 100,000 to 400,000 per cm. The index is at 1550 nm, from that spectrum alone. The index leaves out the defects' absorption, below the Tauc gap or under 0.25 eV in r²SCAN. A nearly gapless cell's index can be a fifth from the others'.", "check_against_measurements": {"summary": "Against measurements on chalcogenide films and glasses, this method's mean error, and its root-mean-square error in a change, were: density 3% low and 4% (32 cases, and 1 with no value); Young's modulus 14% low and 20% (32 cases); index 7% high and 11% (18 cases); dielectric constant κ 4% high and 24% (8 cases, and 2 with no value); Tauc gap 22% low and 29% (27 cases). Over amorphous materials of all sorts, they were 1% high and 2% for 50 bond lengths, and 1% high and 13% for 53 coordination numbers. Between like materials the Tauc gap did no better than predicting no change. There were too few cases to judge dielectric constant κ. No formation energy or thermal conductivity was compared.", "properties": {"density": {"bar": "met", "least_change_taken_as_resolved": "10%"}, "Young's modulus": {"bar": "missed, with an error in a change of 20%, against a bar of 13% and 44% for predicting no change", "least_change_taken_as_resolved": "22%"}, "refractive index": {"bar": "missed, with an error in a change of 11%, against a bar of 3.5% and 22% for predicting no change", "least_change_taken_as_resolved": "13%"}, "mean bond length": {"bar": "missed, with an error in a change of 2.7% among films, against a bar of 2% and 22% for predicting no change", "least_change_taken_as_resolved": "4%"}, "mean coordination number": {"bar": "missed, with an error in a change of 13% (15% among films), against a bar of 10% and 69% for predicting no change", "least_change_taken_as_resolved": "17%"}}, "failed": {"Tauc gap, between like materials": "an error in a change of 29%, against a bar of 9% and 24% for predicting no change"}}, "remarks": ["Tauc's line is fitted to the cells' mean r²SCAN spectrum of independent electrons, raised by that much, where α is 100,000 to 400,000 cm⁻¹."], "density_g_per_cm3": {"mean": 4.438, "standard_error": 0.039, "cells": 6}, "youngs_modulus_gpa": {"mean": 18.637, "standard_error": 1.152, "cells": 6}, "refractive_index": {"mean": 3.102, "standard_error": 0.059, "cells": 4}, "static_dielectric_constant": {"mean": 11.321, "standard_error": 1.029, "cells": 2}, "tauc_gap_ev": {"mean": 1.117, "standard_error": 0.045, "cells": 4}, "mean_coordination": {"mean": 2.767, "standard_error": 0.004, "cells": 6}, "mean_bond_length_angstrom": {"mean": 2.548, "standard_error": 0.007, "cells": 6}, "formation_energy_ev_per_atom": {"mean": 0.022, "standard_error": 0.003, "cells": 6}, "reuss_lower_bound_on_youngs_modulus_gpa": 17.199, "neighbours": {"Ge": {"Ge": {"number": 0.095, "median_distance_angstrom": 2.587}, "Si": {"number": 0.333, "median_distance_angstrom": 2.441}, "Te": {"number": 3.048, "median_distance_angstrom": 2.672}}, "Si": {"Ge": {"number": 0.075, "median_distance_angstrom": 2.441}, "Si": {"number": 0.806, "median_distance_angstrom": 2.367}, "Te": {"number": 3.118, "median_distance_angstrom": 2.533}}, "Te": {"Ge": {"number": 0.344, "median_distance_angstrom": 2.672}, "Si": {"number": 1.559, "median_distance_angstrom": 2.533}, "Te": {"number": 0.167, "median_distance_angstrom": 2.816}}}, "spectrum": {"note": "Near and below the gap it includes the defect states that so fast a quench leaves.", "photon_energy_ev": [0.1, 0.6, 1.1, 1.6, 2.1, 2.6, 3.1, 3.6, 4.1], "epsilon_2": [0.0, 2.315, 0.904, 2.869, 4.664, 6.913, 8.511, 9.199, 10.085]}, "notes_on_the_results": {"remarks": ["Cell 1 gave no response to a field. The electrons didn't reach self-consistency.", "Cell 3 gave no response to a field. Its gap in r²SCAN is under 0.25 eV, which is too narrow for a finite field.", "HSE06's highest filled and lowest empty levels at Γ, which may be a defect's, lie 1.11, 0.89, 0.22, 1.01 eV apart in the cells. It puts the six levels on each side of the gap 0.38 eV further apart, on average, than r²SCAN does.", "The cells' own indices are 3.101, 3.083, 3.252, 2.966, and those cells' mean density is 4.476 g/cm³."]}, "run_times": ["melt and quench on a learned NEP in LAMMPS, and an anneal on PET-MAD-S 1.6, 6 runs (100 atoms): 984 to 1,171 s each on 4 vCPUs (AMD EPYC).", "r²SCAN+rVV10 relaxation in VASP, 6 runs (100 atoms): 375 to 989 s each on 16 vCPUs (AMD EPYC, Intel Xeon).", "r²SCAN response to a field in VASP, with no result, 2 runs: 67 to 7,918 s each on 16 vCPUs (AMD EPYC, Intel Xeon).", "r²SCAN+rVV10 elastic constants in VASP, 6 runs (100 atoms): 834 to 1,658 s each on 16 vCPUs (AMD EPYC, Intel Xeon).", "HSE06 levels in VASP, 4 runs (100 atoms): 162 to 227 s each on 16 vCPUs (AMD EPYC, Intel Xeon).", "r²SCAN optical spectrum in VASP, 4 runs (100 atoms): 498 to 1,060 s each on 16 vCPUs (AMD EPYC, Intel Xeon).", "r²SCAN response to a field in VASP, 2 runs (100 atoms): 1,596 to 1,612 s each on 16 vCPUs (Intel Xeon).", "r²SCAN+rVV10 force constants in VASP, 2 runs (100 atoms): 617 to 835 s each on 16 vCPUs (AMD EPYC)."]}